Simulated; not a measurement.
{"series": "RuO(EtCp)* (EtCp is ethylcyclopentadienyl, C7H9), on the clean faces of conductors", "what_changes": "the face", "about": "These values are gathered from the members' own records, and the series may have further members that aren't given here. A pair of members is compared in the methods that have both. The methods disagree on it if two put it in opposite orders, each by more than any stated margin, and it's otherwise too close to tell if one is within that margin. Signs are counted likewise. A percentage is null where the mean size is within the margin. Agreement between methods doesn't show that they're right.", "quantities": [{"quantity": "the energy of Ru(solid) + 7 CH4(g) + H2O(g) → RuO(EtCp)* + 10.5 H2(g), in eV", "methods_and_checks": ["Plane-wave PAW DFT. rev-vdW-DF2 made the structures and vibrations, from starts that learned potentials proposed, and r²SCAN+rVV10, optB88-vdW and RPBE are single points on those structures. optB88-vdW is close kin to rev-vdW-DF2, so their agreement shows little, and RPBE has no dispersion, so it binds large fragments too weakly. A star marks what is adsorbed. Each fragment is alone in its cell on a clean face, where a film that grows is crowded and rough. Energies are electronic, with no zero-point energy unless they say so. Against 9 binding energies of H, O and small molecules on Ru, Rh and Ir, derived from measurements, the mean absolute error was 0.33 eV (29% of the mean size) in rev-vdW-DF2, 0.49 (43%) in r²SCAN+rVV10, 0.33 (29%) in optB88-vdW and 0.29 (25%) in RPBE. In rev-vdW-DF2, all of them were too strong. RPBE's error is mostly that of NH₃ and two alkanes, which it binds too weakly or not at all. In rev-vdW-DF2, 7 differences between them of over 0.2 eV (0.61 on average) were 25% off, and 100% had the right sign. So rev-vdW-DF2 missed our pass mark (0.2 eV and 25%, with differences under 50% off and 85% right in sign). Trends between faces are barely tested. No measured case had a halogen, a precursor or a large ligand, or was on Mo or a compound. In all 26 whole reactions that were checked against tabulated enthalpies (of metal halides, carbonyls and RuO₄), all four methods put the way from the gaseous precursor to the film too far uphill, by a mean 1.6 to 1.9 eV a molecule (47% to 57% of the mean size). Their spread doesn't show this error, and how it's shared among the steps is unknown."], "members": [{"member": "Ru(0001)", "rev-vdW-DF2": 5.86, "r²SCAN+rVV10": 6.5, "optB88-vdW": 5.7, "RPBE": 8.23}, {"member": "Ru(10-11)", "rev-vdW-DF2": 5.0, "r²SCAN+rVV10": 5.58, "optB88-vdW": 4.89, "RPBE": 7.4}, {"member": "Ru(10-15)", "note": "It has a ring that lies on the slab, and holds its Ru by only one carbon, so it's well on the way to splitting.", "rev-vdW-DF2": 4.37, "r²SCAN+rVV10": 4.89, "optB88-vdW": 4.5, "RPBE": 7.4}], "agreement": {"margin": 0.05, "all methods but RPBE": {"on_each_member's_sign": {"agree": 3, "disagree": 0}, "on_each_pair's_order": {"agree": 3, "disagree": 0}}, "all methods": {"on_each_member's_sign": {"agree": 3, "disagree": 0}, "on_each_pair's_order": {"agree": 2, "disagree": 0, "too_close_to_tell": 1}}, "r²SCAN+rVV10 against rev-vdW-DF2": {"on_each_member's_sign": {"agree": 3, "disagree": 0}, "on_each_pair's_order": {"agree": 3, "disagree": 0}, "mean_difference": 0.58, "mean_absolute_difference_as_percent_of_the_mean_size": 11.4, "mean_absolute_difference_in_changes_between_members_as_percent_of_their_mean_size": 8.1}, "optB88-vdW against rev-vdW-DF2": {"on_each_member's_sign": {"agree": 3, "disagree": 0}, "on_each_pair's_order": {"agree": 3, "disagree": 0}, "mean_difference": -0.0467, "mean_absolute_difference_as_percent_of_the_mean_size": 2.6, "mean_absolute_difference_in_changes_between_members_as_percent_of_their_mean_size": 19.5}, "RPBE against rev-vdW-DF2": {"on_each_member's_sign": {"agree": 3, "disagree": 0}, "on_each_pair's_order": {"agree": 2, "disagree": 0, "too_close_to_tell": 1}, "mean_difference": 2.6, "mean_absolute_difference_as_percent_of_the_mean_size": 51.2, "mean_absolute_difference_in_changes_between_members_as_percent_of_their_mean_size": 44.3}}}]}